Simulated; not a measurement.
{"formula": "BaRh2GaSn", "space_group": "I4mm", "property": "orbital make-up of the electronic states", "method": {"name": "r²SCAN, with Löwdin's projections of the states", "program": "our DFT code", "known_error": "In our tests on 61 crystals, our DFT code and VASP agreed within 0.05 eV on a centre and 1 point on a share nine times in ten, but another choice of orbitals often changes a share by 10 to 60% of itself, and typically moves a centre by 0.1 eV, or by 0.3 for an early metal's d and 0.7 for a metal's p."}, "notes": ["Our DFT code projects the states on free atoms' orbitals, made orthogonal by Löwdin's method, and our own script averages over energy, so counts and shares are approximate.", "A shell's centre is the mean energy of the middle 80% of its filled states, over all its element's atoms, and its marks are the means around their 10% and 90% points. Its count includes its share of the bonds, so a formally empty shell has one too.", "Energies are from the Fermi level, and states are counted down to −12 eV, or −17 for Ba 5p, Ga 4s, Ga 4p, Sn 5s and Sn 5p. A shell may have gaps between its marks, so its centre is a mean and needn't be a level. Weight in a distant band can pull a mark far out, and the centre too.", "Densities of states are of both spins, and are converged to about 5%, except beside narrow peaks and in dips. Those at the Fermi level are averaged over about 0.1 eV, so beside a steep edge they take in its tail.", "The rest of the states lies in shells that aren't named, such as most elements' outer s, or in no orbital, as between the atoms. Most metals' empty p shells aren't projected on, so their neighbours' counts and shares take in part of that weight.", "The empty d shell of Ba is projected on for the shares, and not for the counts.", "The d shell of Ba is wide enough to take in part of the neighbours' states, so its weight at the Fermi level can be too high.", "These states are calculated without spin–orbit coupling, which would split Ba 5p and Sn 5p."], "values": {"filled_shells": {"Ba 5p": {"electrons_per_atom": 5.9, "centre_eV": -13.47, "lower_mark_eV": -13.7, "upper_mark_eV": -12.8}, "Rh 4d": {"electrons_per_atom": 8.5, "centre_eV": -2.29, "lower_mark_eV": -3.9, "upper_mark_eV": -1.2}, "Ga 4s": {"electrons_per_atom": 1.3, "centre_eV": -6.36, "lower_mark_eV": -7.4, "upper_mark_eV": -2.5}, "Ga 4p": {"electrons_per_atom": 2.2, "centre_eV": -2.48, "lower_mark_eV": -5.8, "upper_mark_eV": -0.5}, "Sn 5s": {"electrons_per_atom": 1.5, "centre_eV": -7.56, "lower_mark_eV": -8.5, "upper_mark_eV": -3.3}, "Sn 5p": {"electrons_per_atom": 2.8, "centre_eV": -2.7, "lower_mark_eV": -5.0, "upper_mark_eV": -0.6}}, "states_at_the_fermi_level_per_eV_per_atom": 0.38, "mean_states_per_eV_per_atom_in_ranges_from_the_fermi_level": {"−1.5 to 0 eV": 0.7, "−0.3 to 0 eV": 0.54, "0 to 0.3 eV": 0.29, "0 to 1.5 eV": 0.56}, "shares_at_the_fermi_level_percent": {"Rh 4d": 34, "Ba 5d": 21, "Sn 5p": 19, "Ga 4p": 13, "Ga 4s": 4, "Sn 5s": 2, "the rest": 7}, "states_at_the_fermi_level_per_eV_per_atom_of_its_element": {"Ba 5d": 0.4, "Rh 4d": 0.32, "Ga 4s": 0.07, "Ga 4p": 0.24, "Sn 5s": 0.034, "Sn 5p": 0.36}}, "structure": {"cell": {"a": 4.439, "c": 11.519}, "sites": [["Ba", "2a", 0, 0, 0], ["Rh", "4b", 0, 0.5, 0.2362], ["Ga", "2a", 0, 0, 0.643], ["Sn", "2a", 0, 0, 0.353]], "relaxed_in": "r²SCAN", "starting_structure": "a calculated one from the Open Quantum Materials Database"}, "ground_state": {"method": "r²SCAN", "program": "our DFT code", "energy_above_hull_meV_per_atom": 21, "magnetic_order": "none"}, "notes_on_the_results": {"notes": ["Within 1.5 eV of the Fermi level the density of states, per eV and atom and averaged over about 0.1 eV, is highest (1.69) at −1.30 eV. Within 1.5 eV of the Fermi level it is lowest (0.26) at −0.65 eV."]}, "run_times": {"this_property": ["Our DFT code, r²SCAN single point with density of states, 2 runs (5 atoms, 9×9×9 k-mesh, 16×16×16 k-mesh for the density of states): 76 to 77 s each on 4 vCPUs (AMD EPYC).", "Of these, the runs added for the analysis of the shells (methods run: r²SCAN) used 5.1 vCPU-minutes.", "Of these, the runs added for the analysis of the Fermi level (methods run: r²SCAN) used 5.1 vCPU-minutes.", "A calculation may also rest on runs that weren't added for it."]}}